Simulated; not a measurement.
{"material": "amorphous Be₂Ga₂O₅ on InP", "family": "amorphous insulators on silicon, germanium and other cubic channels", "design": {"channel": "InP", "host": "Be", "guest": "Ga", "share": 0.5, "nitrogen": 0}, "what": "one periodic stack of amorphous Be₂Ga₂O₅ and InP(001), with two interfaces", "formula": "Be42Ga42In48O117P40", "method": "A stack is periodic, with two abrupt interfaces on InP(001), and has no native oxide, interlayer, hydrogen or fixed charge. Both of the channel's faces end in In. The insulator has just enough extra anions to take the electrons of the faces' cut bonds. The insulator was melted and quenched between the faces by the learned potential PET-MAD, with every mass set to 25 u, under restraints that keep the channel whole, its back bonds free of anions, the anions apart and the film unpolarised. Then r²SCAN relaxed it for up to about eight steps at one k-point, with the channel's inner planes held, and lined up the two sides by the potentials at their atoms. The insulator's edges are medians over 6 cells of the glass alone, which PET-MAD quenched and r²SCAN relaxed. They are from PBE0 with 1/ε∞ of exact exchange, in one snapshot of PET-MAD's zero-point and 300 K vibrations. The channel's edges are HSE06's at r²SCAN's lattice, with the valence edge raised as spin–orbit coupling raises r²SCAN's. The code is our DFT code, but for the channel's lattice and spin–orbit shift and the glass's ε∞, which are VASP's.", "check_against_measurements": {"summary": "This method failed its check, against internal photoemission from one group on 12 channels and photoemission from seven groups on silicon. Between channels, a change in the insulator's conduction edge over the channel's valence edge was 0.68 eV off (root mean square), where 0.5 was allowed and predicting no change gives 0.70. A change of insulator was 0.69 eV off for electrons, against 0.64, and 0.87 for holes, against 0.92. Without silica, both were about twice as far off as predicting no change. Against internal photoemission, the conduction edges of insulators other than silica lay 0.5 eV too low on silicon, on average, and 0.5 eV too high on germanium. Barriers for holes were 0.7 eV too high on average, and Al₂O₃'s and HfO₂'s on silicon 0.9 to 2.3 eV too high. Nine of the alloy channels weren't compared, SiGe among them. The channel's gap, which the barrier for electrons subtracts, is unchecked, as are the density, the permittivity and the bonds.", "properties": {}}, "caveats": ["The potential feels no long-range field, and it sets where the ions near the interface end up, and so the interface's dipole. Melting eight pairs again in r²SCAN moved their mean barriers by up to 0.7 eV, and the standard errors leave that out.", "A stack has a gap if r²SCAN gives it over 0.3 eV at its one k-point. The others are averaged in, and the mean is unsound if they are the majority.", "By our own rule, a cell is partly crystallised if its cations' strongest Bragg peak is over half a perfect crystal's. Glassy ones have 0.15 to 0.4 of it, and some lie between.", "The hybrid's gaps of these glasses can miss those of real films by about 2 eV either way. Silica's is 9.9 eV against a measured 8.9 (Afanas'ev and Stesmans, 2000)."], "this_stack": {"electron_barrier_ev": 1.482, "hole_barrier_ev": 3.147, "r2scan_gap_at_one_k_point_ev": 1.809}, "mean_of_all_stacks": {"electron_barrier_ev": 1.495, "hole_barrier_ev": 3.135, "percent_with_a_gap": 100.0}, "partly_crystallised": false, "strongest_bragg_peak_of_the_cations": 0.145, "mean_atom_of_the_channel_faces": {"bonds_to_insulator_anions": 2.312, "bonds_to_insulator_cations": 0.375, "bonds_along_the_face": 0.0, "share_with_under_four_bonds": 0.0}, "largest_force_left_ev_angstrom": 0.071, "quench_ps": 14.7, "structure_from_learned_potential": {"lattice_angstrom": [[11.81, 0.0, 0.0], [0.0, 11.81, 0.0], [0.0, 0.0, 33.904]], "sites_fractional": [["In", 0.0157, 0.0076, 0.4409], ["In", 0.2647, 0.2298, 0.4426], ["In", 0.0276, 0.512, 0.4298], ["In", 0.2679, 0.7491, 0.4419], ["In", 0.499, 0.9854, 0.4289], ["In", 0.7891, 0.2823, 0.4339], ["In", 0.5293, 0.5237, 0.4355], ["In", 0.7598, 0.768, 0.4256], ["P", 0.1481, 0.3659, 0.395], ["P", 0.3816, 0.1271, 0.3909], ["P", 0.1393, 0.8779, 0.397], ["P", 0.3841, 0.6274, 0.3933], ["P", 0.6353, 0.3784, 0.3935], ["P", 0.8917, 0.1312, 0.3942], ["P", 0.6304, 0.8826, 0.3845], ["P", 0.8916, 0.6288, 0.3887], ["In", 0.0113, 0.2566, 0.3491], ["In", 0.2522, 0.0021, 0.3493], ["In", 0.0133, 0.7614, 0.3493], ["In", 0.2575, 0.5027, 0.3498], ["In", 0.5063, 0.2551, 0.3491], ["In", 0.7626, 0.0134, 0.3476], ["In", 0.4994, 0.7498, 0.347], ["In", 0.7573, 0.5061, 0.3485], ["P", 0.125, 0.125, 0.3048], ["P", 0.375, 0.375, 0.3048], ["P", 0.125, 0.625, 0.3048], ["P", 0.375, 0.875, 0.3048], ["P", 0.625, 0.125, 0.3048], ["P", 0.875, 0.375, 0.3048], ["P", 0.625, 0.625, 0.3048], ["P", 0.875, 0.875, 0.3048], ["In", 0.0, 0.0, 0.2612], ["In", 0.25, 0.25, 0.2612], ["In", 0.0, 0.5, 0.2612], ["In", 0.25, 0.75, 0.2612], ["In", 0.5, 0.0, 0.2612], ["In", 0.75, 0.25, 0.2612], ["In", 0.5, 0.5, 0.2612], ["In", 0.75, 0.75, 0.2612], ["P", 0.125, 0.375, 0.2177], ["P", 0.375, 0.125, 0.2177], ["P", 0.125, 0.875, 0.2177], ["P", 0.375, 0.625, 0.2177], ["P", 0.625, 0.375, 0.2177], ["P", 0.875, 0.125, 0.2177], ["P", 0.625, 0.875, 0.2177], ["P", 0.875, 0.625, 0.2177], ["In", 0.0, 0.25, 0.1742], ["In", 0.25, 0.0, 0.1742], ["In", 0.0, 0.75, 0.1742], ["In", 0.25, 0.5, 0.1742], ["In", 0.5, 0.25, 0.1742], ["In", 0.75, 0.0, 0.1742], ["In", 0.5, 0.75, 0.1742], ["In", 0.75, 0.5, 0.1742], ["P", 0.125, 0.125, 0.1306], ["P", 0.375, 0.375, 0.1306], ["P", 0.125, 0.625, 0.1306], ["P", 0.375, 0.875, 0.1306], ["P", 0.625, 0.125, 0.1306], ["P", 0.875, 0.375, 0.1306], ["P", 0.625, 0.625, 0.1306], ["P", 0.875, 0.875, 0.1306], ["In", 0.0016, 0.0002, 0.0863], ["In", 0.2579, 0.2424, 0.0852], ["In", 0.0077, 0.4921, 0.087], ["In", 0.2482, 0.7514, 0.088], ["In", 0.5013, 0.0056, 0.0833], ["In", 0.7558, 0.2431, 0.0854], ["In", 0.5072, 0.4958, 0.087], ["In", 0.7462, 0.7527, 0.0862], ["P", 0.1209, 0.3538, 0.0413], ["P", 0.39, 0.1377, 0.0358], ["P", 0.1353, 0.8821, 0.0424], ["P", 0.3723, 0.6218, 0.0482], ["P", 0.6385, 0.3765, 0.0441], ["P", 0.8887, 0.1248, 0.0387], ["P", 0.6255, 0.8771, 0.0382], ["P", 0.885, 0.6289, 0.0481], ["In", 0.0176, 0.2323, 0.9849], ["In", 0.2692, 0.997, 0.9954], ["In", 0.9983, 0.7621, 0.0055], ["In", 0.2598, 0.4785, 0.0091], ["In", 0.5093, 0.2904, 0.9913], ["In", 0.7722, 0.99, 0.997], ["In", 0.4969, 0.7321, 0.0014], ["In", 0.7863, 0.4882, 0.0041], ["O", 0.6308, 0.4878, 0.5901], ["O", 0.1436, 0.4433, 0.7689], ["O", 0.0252, 0.0673, 0.6753], ["O", 0.1206, 0.6735, 0.7975], ["Ga", 0.9006, 0.4039, 0.5136], ["Be", 0.6283, 0.4997, 0.7932], ["O", 0.8987, 0.8659, 0.4491], ["Be", 0.0109, 0.9482, 0.5344], ["Ga", 0.4464, 0.4576, 0.7391], ["Ga", 0.9331, 0.698, 0.5563], ["Be", 0.4004, 0.9093, 0.5009], ["Be", 0.4318, 0.8167, 0.8551], ["Be", 0.5296, 0.056, 0.7243], ["Ga", 0.839, 0.6286, 0.794], ["Be", 0.0633, 0.7489, 0.7623], ["O", 0.9266, 0.7797, 0.8891], ["Be", 0.6427, 0.8928, 0.6843], ["Ga", 0.643, 0.6341, 0.7268], ["O", 0.1413, 0.2641, 0.7043], ["O", 0.357, 0.8498, 0.8946], ["O", 0.8658, 0.8434, 0.9682], ["O", 0.2049, 0.2451, 0.7881], ["Ga", 0.7274, 0.6949, 0.6374], ["Be", 0.6583, 0.0983, 0.6571], ["O", 0.53, 0.9637, 0.7563], ["Ga", 0.1118, 0.5177, 0.5688], ["Ga", 0.0346, 0.9209, 0.8158], ["O", 0.2448, 0.5333, 0.6002], ["O", 0.225, 0.5497, 0.953], ["Be", 0.4812, 0.5836, 0.6641], ["Be", 0.093, 0.1908, 0.6613], ["O", 0.1335, 0.6899, 0.6475], ["O", 0.5893, 0.5687, 0.8299], ["O", 0.1905, 0.1972, 0.6291], ["Be", 0.1398, 0.004, 0.767], ["Ga", 0.4448, 0.3368, 0.6139], ["O", 0.57, 0.6582, 0.632], ["Be", 0.6668, 0.3406, 0.9203], ["O", 0.5253, 0.1531, 0.5465], ["Ga", 0.2492, 0.5857, 0.6493], ["O", 0.3488, 0.815, 0.7489], ["O", 0.2131, 0.3331, 0.88], ["Be", 0.5234, 0.5579, 0.6014], ["O", 0.685, 0.6127, 0.4452], ["O", 0.088, 0.8832, 0.7664], ["O", 0.0766, 0.6749, 0.5722], ["O", 0.1504, 0.0933, 0.9656], ["O", 0.6319, 0.0704, 0.6134], ["Ga", 0.3319, 0.1816, 0.7527], ["O", 0.6144, 0.6632, 0.5274], ["O", 0.4271, 0.1325, 0.7113], ["O", 0.472, 0.8626, 0.612], ["Be", 0.0694, 0.7279, 0.6832], ["Ga", 0.9468, 0.323, 0.5968], ["O", 0.7596, 0.2052, 0.4886], ["O", 0.4495, 0.4808, 0.6348], ["O", 0.8107, 0.5459, 0.9412], ["Be", 0.6331, 0.6938, 0.8359], ["Be", 0.8885, 0.4211, 0.9319], ["O", 0.0109, 0.1919, 0.9223], ["Ga", 0.2097, 0.6898, 0.8449], ["Ga", 0.1846, 0.2127, 0.8462], ["O", 0.5652, 0.7888, 0.8583], ["O", 0.3711, 0.8621, 0.9749], ["Ga", 0.5292, 0.4706, 0.8679], ["Be", 0.3418, 0.8929, 0.617], ["Be", 0.5501, 0.7943, 0.64], ["O", 0.203, 0.0871, 0.8789], ["Ga", 0.8576, 0.187, 0.9077], ["Be", 0.3267, 0.2816, 0.5368], ["Be", 0.6238, 0.7968, 0.5235], ["O", 0.2214, 0.4994, 0.5291], ["Be", 0.3233, 0.4945, 0.5639], ["Ga", 0.9527, 0.1815, 0.8173], ["Ga", 0.6463, 0.1177, 0.5147], ["O", 0.9579, 0.0279, 0.5017], ["Be", 0.6625, 0.8201, 0.887], ["Be", 0.5129, 0.5785, 0.5249], ["O", 0.7987, 0.3291, 0.9095], ["O", 0.6344, 0.613, 0.9914], ["O", 0.4395, 0.1695, 0.7906], ["O", 0.0927, 0.3696, 0.5889], ["Ga", 0.199, 0.5684, 0.7374], ["O", 0.6518, 0.8675, 0.5629], ["O", 0.3694, 0.3667, 0.5679], ["Be", 0.0988, 0.0773, 0.9225], ["O", 0.3369, 0.9257, 0.6659], ["O", 0.2852, 0.0013, 0.5983], ["O", 0.1411, 0.862, 0.8503], ["O", 0.9227, 0.8574, 0.5463], ["Ga", 0.3853, 0.8044, 0.6957], ["Be", 0.1361, 0.7527, 0.6059], ["Ga", 0.9957, 0.936, 0.6469], ["O", 0.0158, 0.4462, 0.9093], ["O", 0.9062, 0.3752, 0.9767], ["O", 0.1341, 0.9666, 0.5425], ["O", 0.5779, 0.0198, 0.6828], ["Ga", 0.077, 0.2831, 0.7535], ["Be", 0.8385, 0.8096, 0.853], ["O", 0.0867, 0.8784, 0.6104], ["O", 0.2361, 0.1986, 0.5573], ["O", 0.2657, 0.7949, 0.5905], ["O", 0.8518, 0.1199, 0.8547], ["O", 0.4452, 0.6781, 0.9419], ["O", 0.5365, 0.5396, 0.7045], ["O", 0.7639, 0.7171, 0.8315], ["O", 0.3489, 0.5745, 0.7562], ["O", 0.3443, 0.392, 0.8173], ["Ga", 0.8426, 0.849, 0.4992], ["Be", 0.1849, 0.9279, 0.5835], ["O", 0.0028, 0.6617, 0.9558], ["O", 0.9523, 0.5057, 0.5517], ["Ga", 0.0981, 0.5759, 0.9229], ["O", 0.1124, 0.6875, 0.7235], ["O", 0.4312, 0.592, 0.5629], ["Ga", 0.2687, 0.9524, 0.8665], ["Ga", 0.4225, 0.0583, 0.6628], ["O", 0.6925, 0.8395, 0.4861], ["Be", 0.4407, 0.1295, 0.5068], ["O", 0.9187, 0.3916, 0.4607], ["O", 0.9172, 0.7269, 0.7602], ["Be", 0.6732, 0.3707, 0.6049], ["Ga", 0.8622, 0.6952, 0.9318], ["O", 0.2192, 0.4839, 0.6904], ["O", 0.369, 0.664, 0.6713], ["O", 0.068, 0.0702, 0.8026], ["Be", 0.1703, 0.2665, 0.5916], ["Be", 0.3802, 0.7993, 0.9354], ["Ga", 0.7263, 0.6038, 0.4964], ["O", 0.5403, 0.8025, 0.6884], ["Be", 0.2831, 0.4344, 0.8588], ["O", 0.818, 0.0597, 0.9397], ["O", 0.543, 0.0855, 0.4764], ["Ga", 0.3757, 0.5353, 0.9361], ["O", 0.7178, 0.8713, 0.7246], ["O", 0.6108, 0.2549, 0.9465], ["O", 0.7622, 0.0602, 0.5463], ["Ga", 0.8833, 0.1311, 0.6594], ["O", 0.9632, 0.8126, 0.681], ["O", 0.8872, 0.9094, 0.8258], ["O", 0.9395, 0.2471, 0.7692], ["O", 0.1856, 0.529, 0.8494], ["O", 0.3551, 0.0265, 0.5114], ["Ga", 0.3831, 0.9539, 0.7766], ["Be", 0.2837, 0.1283, 0.6048], ["Be", 0.5254, 0.8745, 0.5721], ["Ga", 0.8896, 0.9288, 0.9211], ["O", 0.7611, 0.6635, 0.6906], ["O", 0.8058, 0.383, 0.6033], ["O", 0.0369, 0.2761, 0.8482], ["O", 0.4851, 0.5037, 0.4914], ["O", 0.8595, 0.6833, 0.5074], ["Be", 0.2312, 0.3598, 0.7029], ["O", 0.3599, 0.2411, 0.495], ["O", 0.5674, 0.329, 0.8531], ["Be", 0.0666, 0.8213, 0.8913], ["O", 0.9741, 0.2463, 0.6419], ["Ga", 0.4786, 0.3021, 0.812], ["Ga", 0.2128, 0.0814, 0.5184], ["O", 0.8207, 0.6533, 0.596], ["O", 0.3832, 0.4969, 0.8843], ["Be", 0.2594, 0.3707, 0.7842], ["Ga", 0.3508, 0.729, 0.5513], ["O", 0.9317, 0.2701, 0.5428], ["O", 0.2812, 0.7045, 0.5038], ["O", 0.3617, 0.7156, 0.8305], ["O", 0.383, 0.9345, 0.8292], ["Ga", 0.7788, 0.5146, 0.5736], ["Ga", 0.7353, 0.967, 0.594], ["Be", 0.2139, 0.5927, 0.498], ["Ga", 0.0717, 0.5255, 0.8127], ["O", 0.7056, 0.7303, 0.9172], ["Ga", 0.6502, 0.598, 0.9389], ["O", 0.5877, 0.2799, 0.6102], ["O", 0.5668, 0.7319, 0.7652], ["O", 0.0427, 0.949, 0.9125], ["Ga", 0.8463, 0.7839, 0.7164], ["O", 0.691, 0.8487, 0.6411], ["Ga", 0.8725, 0.1424, 0.5208], ["O", 0.397, 0.8689, 0.4578], ["O", 0.7198, 0.5574, 0.7666], ["O", 0.141, 0.7053, 0.8948], ["O", 0.7561, 0.4656, 0.5208], ["O", 0.1498, 0.1181, 0.4695], ["Ga", 0.4124, 0.7009, 0.7799], ["Be", 0.0784, 0.3467, 0.8869], ["O", 0.758, 0.9126, 0.88], ["Be", 0.6048, 0.8554, 0.7499], ["O", 0.4612, 0.8364, 0.5339], ["O", 0.5489, 0.4074, 0.7749], ["Be", 0.5539, 0.1586, 0.5923], ["O", 0.6047, 0.4686, 0.9154], ["O", 0.8682, 0.0033, 0.6224], ["O", 0.9237, 0.5175, 0.8144], ["O", 0.4004, 0.4253, 0.9751], ["O", 0.749, 0.1599, 0.6781], ["Be", 0.817, 0.9949, 0.8501], ["O", 0.412, 0.1672, 0.6218], ["O", 0.1475, 0.6056, 0.4591], ["O", 0.3307, 0.3458, 0.7357], ["O", 0.262, 0.038, 0.7571]]}, "structure_after_r2scan": {"lattice_angstrom": [[11.81, 0.0, 0.0], [0.0, 11.81, 0.0], [0.0, 0.0, 33.904]], "sites_fractional": [["In", 0.9918, 0.0116, 0.4428], ["In", 0.2521, 0.2211, 0.4432], ["In", 0.0166, 0.5011, 0.4317], ["In", 0.2488, 0.7517, 0.4434], ["In", 0.482, 0.9787, 0.43], ["In", 0.7689, 0.2751, 0.4354], ["In", 0.5116, 0.5295, 0.435], ["In", 0.7686, 0.7567, 0.4205], ["P", 0.1413, 0.3624, 0.396], ["P", 0.3702, 0.1226, 0.3904], ["P", 0.121, 0.8795, 0.3988], ["P", 0.3692, 0.6339, 0.3933], ["P", 0.621, 0.3791, 0.3951], ["P", 0.8795, 0.1338, 0.3938], ["P", 0.6251, 0.8796, 0.3874], ["P", 0.8905, 0.6166, 0.3866], ["In", 0.0067, 0.2532, 0.3493], ["In", 0.2432, 0.9955, 0.3497], ["In", 0.0103, 0.758, 0.3488], ["In", 0.2521, 0.4995, 0.3501], ["In", 0.4996, 0.2496, 0.3494], ["In", 0.7555, 0.0088, 0.3482], ["In", 0.4971, 0.7485, 0.3476], ["In", 0.7475, 0.4972, 0.3483], ["P", 0.125, 0.125, 0.3048], ["P", 0.375, 0.375, 0.3048], ["P", 0.125, 0.625, 0.3048], ["P", 0.375, 0.875, 0.3048], ["P", 0.625, 0.125, 0.3048], ["P", 0.875, 0.375, 0.3048], ["P", 0.625, 0.625, 0.3048], ["P", 0.875, 0.875, 0.3048], ["In", 0.0, 0.0, 0.2612], ["In", 0.25, 0.25, 0.2612], ["In", 0.0, 0.5, 0.2612], ["In", 0.25, 0.75, 0.2612], ["In", 0.5, 0.0, 0.2612], ["In", 0.75, 0.25, 0.2612], ["In", 0.5, 0.5, 0.2612], ["In", 0.75, 0.75, 0.2612], ["P", 0.125, 0.375, 0.2177], ["P", 0.375, 0.125, 0.2177], ["P", 0.125, 0.875, 0.2177], ["P", 0.375, 0.625, 0.2177], ["P", 0.625, 0.375, 0.2177], ["P", 0.875, 0.125, 0.2177], ["P", 0.625, 0.875, 0.2177], ["P", 0.875, 0.625, 0.2177], ["In", 0.0, 0.25, 0.1742], ["In", 0.25, 0.0, 0.1742], ["In", 0.0, 0.75, 0.1742], ["In", 0.25, 0.5, 0.1742], ["In", 0.5, 0.25, 0.1742], ["In", 0.75, 0.0, 0.1742], ["In", 0.5, 0.75, 0.1742], ["In", 0.75, 0.5, 0.1742], ["P", 0.125, 0.125, 0.1306], ["P", 0.375, 0.375, 0.1306], ["P", 0.125, 0.625, 0.1306], ["P", 0.375, 0.875, 0.1306], ["P", 0.625, 0.125, 0.1306], ["P", 0.875, 0.375, 0.1306], ["P", 0.625, 0.625, 0.1306], ["P", 0.875, 0.875, 0.1306], ["In", 0.999, 0.0016, 0.0865], ["In", 0.2539, 0.2446, 0.0855], ["In", 0.0036, 0.4951, 0.0877], ["In", 0.2441, 0.7549, 0.0884], ["In", 0.497, 0.0072, 0.0839], ["In", 0.7523, 0.2455, 0.0857], ["In", 0.5037, 0.498, 0.0873], ["In", 0.742, 0.7558, 0.0867], ["P", 0.1091, 0.3511, 0.0427], ["P", 0.3805, 0.1358, 0.0359], ["P", 0.1276, 0.8811, 0.0418], ["P", 0.3633, 0.6207, 0.0492], ["P", 0.6272, 0.3728, 0.0443], ["P", 0.8815, 0.1241, 0.0395], ["P", 0.615, 0.8753, 0.0388], ["P", 0.8774, 0.6287, 0.0489], ["In", 0.0042, 0.2329, 0.9862], ["In", 0.2553, 0.9991, 0.9951], ["In", 0.987, 0.7622, 0.0055], ["In", 0.2451, 0.4796, 0.0115], ["In", 0.4926, 0.2878, 0.9923], ["In", 0.76, 0.9902, 0.9997], ["In", 0.4826, 0.7324, 0.0018], ["In", 0.7729, 0.4883, 0.0067], ["O", 0.5907, 0.5048, 0.5885], ["O", 0.1027, 0.4387, 0.7721], ["O", 0.9839, 0.0794, 0.6799], ["O", 0.0876, 0.6625, 0.7985], ["Ga", 0.8649, 0.4187, 0.5145], ["Be", 0.591, 0.4949, 0.7965], ["O", 0.8657, 0.8747, 0.453], ["Be", 0.9781, 0.9599, 0.5368], ["Ga", 0.4047, 0.4562, 0.7414], ["Ga", 0.8938, 0.713, 0.5578], ["Be", 0.3679, 0.9218, 0.5034], ["Be", 0.4001, 0.8108, 0.858], ["Be", 0.4916, 0.0563, 0.728], ["Ga", 0.8017, 0.6245, 0.7977], ["Be", 0.0211, 0.7451, 0.765], ["O", 0.8992, 0.7797, 0.8907], ["Be", 0.608, 0.9028, 0.6869], ["Ga", 0.6083, 0.6215, 0.7297], ["O", 0.0971, 0.2727, 0.705], ["O", 0.3232, 0.8434, 0.8968], ["O", 0.8474, 0.8412, 0.9702], ["O", 0.1652, 0.2409, 0.7887], ["Ga", 0.6877, 0.7013, 0.6406], ["Be", 0.6185, 0.1105, 0.661], ["O", 0.4892, 0.9591, 0.7575], ["Ga", 0.0713, 0.5311, 0.5717], ["Ga", 0.9975, 0.9176, 0.8189], ["O", 0.2049, 0.5421, 0.6038], ["O", 0.2018, 0.5474, 0.9554], ["Be", 0.4419, 0.585, 0.6664], ["Be", 0.0449, 0.203, 0.6629], ["O", 0.0966, 0.7017, 0.6511], ["O", 0.5584, 0.5634, 0.834], ["O", 0.1325, 0.2051, 0.6272], ["Be", 0.1012, 0.9986, 0.7696], ["Ga", 0.4029, 0.339, 0.6148], ["O", 0.5297, 0.6655, 0.6362], ["Be", 0.6476, 0.3372, 0.9226], ["O", 0.5081, 0.1364, 0.5455], ["Ga", 0.2073, 0.5924, 0.6533], ["O", 0.3078, 0.8114, 0.7522], ["O", 0.1821, 0.3228, 0.8834], ["Be", 0.4829, 0.5676, 0.603], ["O", 0.6612, 0.6314, 0.4451], ["O", 0.048, 0.8782, 0.7692], ["O", 0.0357, 0.6885, 0.5765], ["O", 0.1332, 0.0945, 0.9652], ["O", 0.6003, 0.0853, 0.617], ["Ga", 0.2914, 0.1777, 0.7565], ["O", 0.5739, 0.6925, 0.5265], ["O", 0.3896, 0.134, 0.7165], ["O", 0.4315, 0.8732, 0.6182], ["Be", 0.0279, 0.7336, 0.6866], ["Ga", 0.9006, 0.3311, 0.5993], ["O", 0.7296, 0.1817, 0.4855], ["O", 0.4141, 0.485, 0.6355], ["O", 0.79, 0.5422, 0.9432], ["Be", 0.6008, 0.6876, 0.8415], ["Be", 0.8678, 0.4182, 0.9345], ["O", 0.9946, 0.2001, 0.9215], ["Ga", 0.1786, 0.6828, 0.8461], ["Ga", 0.1526, 0.2096, 0.847], ["O", 0.5331, 0.7829, 0.8635], ["O", 0.3585, 0.8624, 0.9758], ["Ga", 0.5004, 0.4621, 0.8713], ["Be", 0.3011, 0.9028, 0.6221], ["Be", 0.5117, 0.8025, 0.6451], ["O", 0.1727, 0.0828, 0.8798], ["Ga", 0.8368, 0.1861, 0.9099], ["Be", 0.2828, 0.2948, 0.5361], ["Be", 0.5808, 0.8259, 0.5293], ["O", 0.183, 0.513, 0.5324], ["Be", 0.2833, 0.5042, 0.5671], ["Ga", 0.919, 0.1786, 0.8195], ["Ga", 0.621, 0.0747, 0.511], ["O", 0.9296, 0.0393, 0.5038], ["Be", 0.6322, 0.8167, 0.8915], ["Be", 0.4776, 0.6001, 0.5263], ["O", 0.7781, 0.3279, 0.9117], ["O", 0.6151, 0.6089, 0.9935], ["O", 0.396, 0.1653, 0.7955], ["O", 0.0447, 0.3829, 0.591], ["Ga", 0.1559, 0.5719, 0.7431], ["O", 0.6114, 0.8777, 0.5712], ["O", 0.3268, 0.3747, 0.5694], ["Be", 0.082, 0.0768, 0.9219], ["O", 0.2943, 0.9331, 0.6709], ["O", 0.2474, 0.0157, 0.6043], ["O", 0.1089, 0.8567, 0.851], ["O", 0.8884, 0.8715, 0.5486], ["Ga", 0.3423, 0.8078, 0.6988], ["Be", 0.0969, 0.7655, 0.6097], ["Ga", 0.9575, 0.9451, 0.6523], ["O", 0.9919, 0.4393, 0.9125], ["O", 0.8875, 0.3711, 0.9789], ["O", 0.101, 0.9771, 0.5463], ["O", 0.5399, 0.0281, 0.6854], ["Ga", 0.036, 0.2846, 0.7549], ["Be", 0.8047, 0.8077, 0.8562], ["O", 0.0495, 0.8923, 0.6151], ["O", 0.1791, 0.2224, 0.5516], ["O", 0.2274, 0.8085, 0.5943], ["O", 0.822, 0.1164, 0.8579], ["O", 0.4217, 0.6743, 0.9432], ["O", 0.4962, 0.5359, 0.7065], ["O", 0.7303, 0.7129, 0.8359], ["O", 0.3081, 0.5716, 0.7596], ["O", 0.3028, 0.3841, 0.8198], ["Ga", 0.8004, 0.8712, 0.5021], ["Be", 0.1472, 0.942, 0.5879], ["O", 0.9804, 0.6579, 0.9569], ["O", 0.9148, 0.527, 0.5507], ["Ga", 0.0748, 0.5692, 0.9243], ["O", 0.0672, 0.6862, 0.7259], ["O", 0.3931, 0.6053, 0.5645], ["Ga", 0.2367, 0.9462, 0.8682], ["Ga", 0.3837, 0.065, 0.6673], ["O", 0.648, 0.9095, 0.4985], ["Be", 0.4157, 0.1371, 0.5082], ["O", 0.8937, 0.3933, 0.4628], ["O", 0.8763, 0.7248, 0.7637], ["Be", 0.6298, 0.3862, 0.6023], ["Ga", 0.8391, 0.6937, 0.9343], ["O", 0.1788, 0.4904, 0.6945], ["O", 0.3314, 0.6672, 0.6745], ["O", 0.0319, 0.0658, 0.8052], ["Be", 0.1208, 0.2757, 0.5891], ["Be", 0.3571, 0.7948, 0.9371], ["Ga", 0.6816, 0.6193, 0.4975], ["O", 0.4992, 0.8151, 0.6943], ["Be", 0.249, 0.4259, 0.8623], ["O", 0.8043, 0.0599, 0.9422], ["O", 0.5066, 0.0927, 0.4744], ["Ga", 0.3518, 0.5322, 0.938], ["O", 0.6793, 0.8762, 0.7266], ["O", 0.5933, 0.2478, 0.9476], ["O", 0.7365, 0.0692, 0.5523], ["Ga", 0.8395, 0.1395, 0.665], ["O", 0.9233, 0.8189, 0.6852], ["O", 0.8496, 0.9071, 0.8282], ["O", 0.9009, 0.2427, 0.7714], ["O", 0.1525, 0.5226, 0.853], ["O", 0.3209, 0.0377, 0.5134], ["Ga", 0.3461, 0.9503, 0.7793], ["Be", 0.2387, 0.1379, 0.6164], ["Be", 0.485, 0.8916, 0.5787], ["Ga", 0.8684, 0.9264, 0.923], ["O", 0.7215, 0.6646, 0.6938], ["O", 0.7626, 0.3984, 0.6039], ["O", 0.0059, 0.2752, 0.8488], ["O", 0.4702, 0.523, 0.4919], ["O", 0.8079, 0.7081, 0.5103], ["Be", 0.1898, 0.3654, 0.7056], ["O", 0.3354, 0.2501, 0.4972], ["O", 0.5345, 0.3219, 0.8544], ["Be", 0.0402, 0.8168, 0.8924], ["O", 0.9244, 0.2558, 0.6448], ["Ga", 0.4395, 0.2995, 0.8147], ["Ga", 0.1776, 0.0909, 0.5201], ["O", 0.7813, 0.6657, 0.5986], ["O", 0.3535, 0.4868, 0.8869], ["Be", 0.2202, 0.367, 0.7856], ["Ga", 0.3132, 0.7444, 0.5547], ["O", 0.8842, 0.2849, 0.5447], ["O", 0.2454, 0.7184, 0.5071], ["O", 0.3305, 0.7095, 0.8328], ["O", 0.3518, 0.9283, 0.8318], ["Ga", 0.7411, 0.5301, 0.5738], ["Ga", 0.7024, 0.9785, 0.5979], ["Be", 0.1817, 0.6046, 0.5007], ["Ga", 0.0352, 0.5155, 0.8178], ["O", 0.6807, 0.7266, 0.9207], ["Ga", 0.6304, 0.5903, 0.9411], ["O", 0.5476, 0.2901, 0.6051], ["O", 0.528, 0.7239, 0.7648], ["O", 0.021, 0.9468, 0.9143], ["Ga", 0.8054, 0.7868, 0.7202], ["O", 0.65, 0.8536, 0.6457], ["Ga", 0.8379, 0.1513, 0.523], ["O", 0.3741, 0.8724, 0.4613], ["O", 0.6845, 0.5499, 0.7701], ["O", 0.1124, 0.7008, 0.896], ["O", 0.7206, 0.4825, 0.5208], ["O", 0.1265, 0.1165, 0.4685], ["Ga", 0.3771, 0.697, 0.7815], ["Be", 0.046, 0.3272, 0.8934], ["O", 0.7265, 0.9099, 0.8838], ["Be", 0.5536, 0.8455, 0.7441], ["O", 0.4249, 0.8548, 0.5393], ["O", 0.5066, 0.4078, 0.7778], ["Be", 0.55, 0.1684, 0.5866], ["O", 0.5824, 0.4617, 0.9174], ["O", 0.8269, 0.0089, 0.6301], ["O", 0.8871, 0.5158, 0.8193], ["O", 0.3825, 0.4232, 0.9769], ["O", 0.706, 0.1716, 0.6838], ["Be", 0.7814, 0.9928, 0.8533], ["O", 0.3542, 0.1888, 0.6337], ["O", 0.1271, 0.6086, 0.4597], ["O", 0.2888, 0.3455, 0.7384], ["O", 0.2233, 0.0326, 0.7604]]}, "definitions": "The barrier for holes is the channel's valence edge less the insulator's, and that for electrons is the insulator's conduction edge less the channel's. By our own rule, the glass's valence edge passes over one filled level for every 20 anions, which in oxides usually puts it 0.2 to 0.7 eV under the highest, and with nitrogen can put it further. Its conduction edge passes over up to as many empty levels that are spread over fewer than ten atoms.", "run_times": ["r²SCAN and HSE06 on the channel's crystal in our DFT code (8 atoms): 28 s on 16 vCPUs (AMD EPYC).", "melt, quench and vibrations of the glass with PET-MAD, 6 runs (135 atoms): 3,420 to 3,479 s each on 4 vCPUs (AMD EPYC).", "r²SCAN relaxation of the glass in our DFT code, 6 runs (135 atoms): 154 to 451 s each on 16 vCPUs (AMD EPYC).", "levels of the glass in our DFT code, once with HSE06 and twice with dielectric-dependent PBE0, 6 runs (135 atoms): 289 to 646 s each on 16 vCPUs (AMD EPYC, Intel Xeon).", "melt and quench of the insulator on the channel with PET-MAD, 10 runs (289 atoms): 1,224 to 2,544 s each on 16 vCPUs (AMD EPYC).", "r²SCAN relaxation of the stack in our DFT code, 10 runs (289 atoms): 226 to 557 s each on 16 vCPUs (AMD EPYC, Intel Xeon)."]}